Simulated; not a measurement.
{"formula": "La3IrPd2", "space_group": "Cmmm", "property": "relaxed structure and formation energy", "method": {"name": "r²SCAN", "program": "our DFT code", "known_error": "On alloys and other crystals with few anions or none in our tests, it missed measured formation enthalpies by 0.05 eV per atom and volumes by 1.5% on average. Its competing phases and elements may have used any of our builds. Put on one zero, their energies agreed within 0.13 meV per atom in nine of ten, but about one magnetic run in fifty ended in another state."}, "notes": ["A learned potential took the relaxation's first steps, and DFT finished it. No distortion of lower symmetry was looked for, except any that an order of spins or orbitals brings, so the crystal may be unstable against one.", "The values with spin–orbit coupling rest on a further run, with no atom moved. All the others leave it out. In our tests on six compounds, our DFT code and VASP differed by 0.01 eV per atom on average in the coupling's effect on the formation energy.", "The hull is built from a list of measured and predicted phases of these elements, in the same method. Most of those were relaxed by a learned potential and then loosely by DFT, which in a few left the potential's cell as it was.", "In our tests the cohesive energies of 22 transition metals missed by 0.4 eV per atom on average, and a compound carries its elements' errors in proportion.", "The states at the Fermi level are averaged over about 0.1 eV.", "A label such as La1 counts that element's sites, in the structure's order.", "The formation energy is relative to double hcp La, fcc Ir and fcc Pd (ferromagnetic in r²SCAN, unlike the real metal; the moments lower that metal by about 10 meV per Pd atom).", "Our list of phases has no other structure of this formula, so none was compared."], "values": {"formation_energy_eV_per_atom": -0.768, "energy_above_hull_meV_per_atom": 81, "cohesive_energy_eV_per_atom": 5.29, "band_gap_eV": 0.0, "states_at_fermi_level_per_eV_per_atom": 0.54, "unenhanced_sommerfeld_coefficient_mJ_per_K2_per_mol_of_atoms": 1.26, "density_g_per_cm3": 9.44, "volume_Å3_per_atom": 24.09, "magnetic_order": "none", "formation_energy_with_spin_orbit_eV_per_atom": -0.756, "band_gap_with_spin_orbit_eV": 0.0, "states_at_fermi_level_with_spin_orbit_per_eV_per_atom": 0.55, "dimensions_of_bonding": 3, "is_polar": false, "nearest_neighbours_Å": {"La–Ir": 2.99, "La–Pd": 3.12}, "neighbours": {"La1": "2 Ir at 2.99 Å, 6 Pd (2 at 3.12, 2 at 3.15 and 2 at 3.22 Å) and 6 La (1 at 3.60, 4 at 3.68 and 1 at 3.70 Å)", "La2": "3 Ir (2 at 3.09 and 1 at 3.23 Å), 5 Pd at 3.14 to 3.28 Å and 6 La at 3.47 to 3.84 Å", "Ir": "8 La (2 at 2.99, 4 at 3.09 and 2 at 3.23 Å) and 4 Pd (2 at 3.49 and 2 at 3.66 Å)", "Pd1": "8 La (4 at 3.12 and 4 at 3.17 Å), 4 Ir at 3.49 Å and 2 Pd at 3.65 Å", "Pd2": "8 La (4 at 3.15 and 4 at 3.28 Å) and 6 Pd (2 at 3.65 and 4 at 3.66 Å)", "Pd3": "8 La (2 at 3.14, 4 at 3.19 and 2 at 3.22 Å), 4 Pd (2 at 3.57 and 2 at 3.66 Å) and 2 Ir at 3.66 Å"}, "shortest_distances_of_other_pairs_Å": {"Ir–Ir": 3.93}, "lowest_mixture_of_other_formulas": [{"formula": "La2IrPd", "space_group": "P2_1/m", "share_of_atoms": 0.667, "formation_energy_eV_per_atom": -0.851, "structure_is_from": "OQMD"}, {"formula": "LaPd", "space_group": "Cmcm", "share_of_atoms": 0.333, "formation_energy_eV_per_atom": -0.844, "structure_is_from": "the Materials Project"}], "energy_above_that_mixture_meV_per_atom": 81}, "structure": {"cell": {"a": 5.091, "b": 15.552, "c": 7.302}, "sites": [["La", "4k", 0, 0, 0.2466], ["La", "8n", 0, 0.3291, 0.2373], ["Ir", "4i", 0, 0.1535, 0], ["Pd", "2b", 0.5, 0, 0], ["Pd", "2c", 0.5, 0, 0.5], ["Pd", "4j", 0, 0.1696, 0.5]], "relaxed_in": "r²SCAN", "before_relaxation": {"source": "a calculated one from the Alexandria database", "space_group": "Cmmm", "cell": {"a": 5.147, "b": 15.55, "c": 7.276}, "sites": [["La", "4k", 0, 0, 0.245], ["La", "8n", 0, 0.3293, 0.2384], ["Ir", "4i", 0, 0.158, 0], ["Pd", "2b", 0.5, 0, 0], ["Pd", "2c", 0.5, 0, 0.5], ["Pd", "4j", 0, 0.1668, 0.5]]}}, "notes_on_the_results": {"notes": ["No lower state came from starting with parallel spins."]}, "run_times": {"relaxation_and_ground_state": ["The learned potential PET-MAD, first guess at the structure, which DFT may not use (12 atoms): 13 s on 4 vCPUs (AMD EPYC).", "Our DFT code, r²SCAN single point, 2 runs (12 atoms): 14 s (144 k-points, light settings) and 71 s (48 k-points, spin-polarised) on 4 vCPUs (Intel Xeon).", "Our DFT code, r²SCAN single point, 3 runs (12 atoms): from 14 s (144 k-points, spin-polarised, light settings) to 19 s (320 k-points) on 16 vCPUs (Intel Xeon), summing to 49 s.", "Our DFT code, r²SCAN relaxation (12 atoms, 144 k-points, 7 steps): 14 s on 16 vCPUs (AMD EPYC).", "Our DFT code, r²SCAN single point with band energies (12 atoms, 160 k-points, bands at 152 k-points): 37 s on 16 vCPUs (Intel Xeon).", "Our DFT code, r²SCAN single point with density of states (12 atoms, 72 k-points, 576-point k-mesh for the density of states): 18 s on 16 vCPUs (Intel Xeon).", "Our DFT code, r²SCAN+SOC single point with density of states (12 atoms, 72 k-points, 576-point k-mesh for the density of states): 65 s on 16 vCPUs (Intel Xeon).", "Together these used 55 vCPU-minutes."]}}